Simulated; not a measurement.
{"formula": "Mg4InSn", "space_group": "P4/mmm", "property": "Bader charges", "method": {"name": "r²SCAN, with Bader's analysis of the density", "program": "our DFT code", "known_error": "In our tests on over 100 crystals, our DFT code's and VASP's mean charges of an element differed by 0.01 e in the median, and by about 0.3 e at most, in perchlorates, where our DFT code's match a calculation with all the electrons."}, "notes": ["A Bader charge is not an oxidation state: in a salt it's usually smaller, and in an alloy it also counts how the atoms share the space.", "Our own script averages the atoms' charges, and gives any maximum of the density on a bond between two like atoms of a non-metal or metalloid to those atoms.", "Electrons between the atoms, as in an electride, count as an atom's unless the density has a maximum there.", "The values leave out spin–orbit coupling."], "structure": {"cell": {"a": 4.742, "c": 6.913}, "sites": [["Mg", "4i", 0, 0.5, 0.2496], ["In", "1a", 0, 0, 0], ["Sn", "1d", 0.5, 0.5, 0.5]], "relaxed_in": "r²SCAN", "starting_structure": "a calculated one from the Alexandria database"}, "values": {"mean_charges_e": {"Mg": 1.45, "In": -2.9, "Sn": -2.92}, "mean_basin_volumes_Å3": {"Mg": 8.9, "In": 59.8, "Sn": 60.1}}, "ground_state": {"method": "r²SCAN", "program": "our DFT code", "energy_above_hull_meV_per_atom": 38, "magnetic_order": "none"}, "run_times": {"this_property": ["Our DFT code, r²SCAN single point with Bader charges (6 atoms, 576 k-points): 12 s on 4 vCPUs (AMD EPYC)."]}}